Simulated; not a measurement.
{"formula": "Ca3MnO4", "space_group": "Cmmm", "property": "magnetic ground state among collinear orders", "method": {"name": "r²SCAN+U (U = 1.7 eV on Mn)", "program": "dft", "known_error": "On oxides and halides with a U in our tests, it told rightly whether a magnet has a net moment or is an antiferromagnet in 158 of 184, missed measured ordered moments by 0.3 μB on average, and gave an order to 10 of 11 that really have none. Its competing phases and elements may have used any of our builds. Put on one zero, their energies agreed within 0.13 meV per atom in nine of ten, but about one magnetic run in fifty ended in another state."}, "notes": ["The moments are spins alone, and a site's is that within a sphere whose radius is about 0.4 of its atom's shortest bond.", "A label such as O2 counts that element's sites, in the structure's order.", "In our tests on oxides of divalent Mn or Ni, the gap in r²SCAN with a U was mostly too narrow, by up to 1.8 eV."], "caution": "Some of these results are doubtful; see the notes after them.", "values": {"magnetic_order": "antiferromagnetic", "kind_of_order_is_decided_in_this_method": true, "net_moment_μB_per_formula_unit": 0.0, "site_moments_μB": {"Mn": [4.36, -4.36], "O2": [0.03, -0.03]}, "list_of_orders": [{"order": "the ground state's order (spins opposed in all of the Mn–Mn pairs at 3.34 Å and none at 5.76 Å)", "energy_meV_per_magnetic_atom": -3.9}, {"order": "spins opposed in all of the Mn–Mn pairs at 3.34 Å and half at 5.76 Å", "energy_meV_per_magnetic_atom": -3.8}, {"order": "spins opposed in all of the Mn–Mn pairs at 3.34 Å and all at 5.76 Å", "energy_meV_per_magnetic_atom": -3.3}, {"order": "spins opposed in half of the Mn–Mn pairs at 3.34 Å and half at 5.76 Å", "energy_meV_per_magnetic_atom": -2.2}, {"order": "parallel spins", "energy_meV_per_magnetic_atom": 0}]}, "structure": {"cell": {"a": 6.644, "b": 9.408, "c": 3.335}, "sites": [["Ca", "2a", 0, 0, 0], ["Ca", "4f", 0.25, 0.25, 0.5], ["Mn", "2b", 0.5, 0, 0], ["O", "4h", 0.2573, 0, 0.5], ["O", "4i", 0, 0.2533, 0]], "relaxed_in": "r²SCAN+U (U = 1.7 eV on Mn)", "starting_structure": "a calculated one from the Alexandria database"}, "ground_state": {"method": "r²SCAN+U", "program": "dft", "energy_above_hull_meV_per_atom": 23}, "notes_on_the_results": {"notes": ["By their coarse meshes of k-points, the list's energies can be several meV off.", "Spins are opposed in all of the Mn–Mn pairs at 3.33 Å. The spins form alternating (001) layers, 3.3 Å apart.", "This is the lowest state found from seven collinear starts. The list's distances and energies, per Mn, are from rougher runs with fewer k-points, on the structure relaxed from parallel spins. With the two compared states relaxed and with the full k-points, this state lies 4.1 meV per Mn below parallel spins. The list leaves out further states, from −0.7 up."]}}